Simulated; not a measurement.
{"material": "amorphous SiO₂/largely crystalline HfO₂ with an oxide layer of 50% Dy and 50% Nb", "family": "dipole layers between amorphous silica and largely crystalline hafnia", "design": {"dopant": "Dy", "codopant": "Nb", "share": 50}, "added_cations_1e14_per_cm2": {"Dy": 3.63, "Nb": 3.63}, "method": "Learned potentials made this structure. NEP89 quenched the two films, and PET-MAD relaxed them, and then, with every mass set to 25 u, melted the middle of the stack at 5000 K, held it at 3200 K for 4.5 ps, cooled it to 1400 K in 9 ps and then to 100 K, and relaxed it. r²SCAN in our DFT code at 500 eV (PAW, Γ point, dipole correction) then relaxed it for up to 12 steps, towards 0.12 eV/Å. Atoms tagged 0 stayed where the potentials put them, and those tagged 2 moved as one body. The undoped stacks' and crystalline oxides' values were calculated beforehand in our DFT code, with the same PAW files. A threshold shift is the vacuum step of a blank, which is the same stack with a layer of HfO₂, less this stack's. The learned potential is poor for open 4f shells, so it melted Y in place of Dy, and only the DFT relaxation tells the two apart. There Dy is trivalent, with its 4f electrons held in the core, so their levels are left out of the gap.", "check_against_measurements": "This method missed its check: for six elements, differences between mean shifts were 0.32 V off, where 0.25 was allowed and predicting no change gives 0.44. That supports a large change's direction, and not its size. The other quantities are unchecked. Measured with Dy alone, in other stacks: about −0.25 V from a 1 nm cap, of which an unknown share reached the interface (Van Elshocht et al., Journal of Vacuum Science and Technology B 27, 209, 2009). No measured shift was compared for Nb.", "limits": "There is no silicon channel, gate metal or fixed charge, and the layer was put at the interface by hand. The potentials have no explicit long-range electrostatics. PET-MAD's energies favour large dipoles more than r²SCAN's do, so it probably exaggerates differences between layers. The slab's free faces can set its gap. The melt's height is fixed by an assumed volume for each oxide, which the added thickness mostly repeats.", "note": "This is one small glass. Its step scatters from glass to glass by 0.6 to 1.2 V, depending on the layer, so only the mean of many is a prediction. A state's shares are as our DFT code divides it among the atoms, and another division would give other shares.", "caution": "Some of these results are doubtful; see the notes after them.", "zero_of_the_shifts": "The blank only adds HfO₂ to HfO₂, which should shift nothing, yet its vacuum step lies 0.26 ± 0.05 V from that of the stack with no layer, for an unknown cause. So the zero of these shifts is unsure by about that much, and those from the blank were mostly more negative than the measured ones.", "threshold_shift_of_all_cells_V": {"mean": -0.308, "standard_error": 0.074, "cells": 126, "mean_from_the_stack_with_no_layer": -0.041}, "r2SCAN": {"vacuum_step_hafnia_less_silica_eV": -1.439, "slab_gap_eV": 3.073, "highest_filled_state_shares": {"O": 0.95, "Si": 0.0, "Hf": 0.05, "Dy": 0.0, "Nb": 0.0}, "lowest_empty_state_shares": {"O": 0.31, "Si": 0.0, "Hf": 0.05, "Dy": 0.0, "Nb": 0.64}, "threshold_shift_V": 0.07, "largest_force_left_eV_per_angstrom": 0.382, "dopants": {"Dy": {"effective_coordination_number": 4.77, "oxygen_bond_angstrom": 2.261, "share_of_its_oxygens_on_Si": 0.32, "share_of_its_oxygens_on_Hf": 0.63}, "Nb": {"effective_coordination_number": 5.16, "oxygen_bond_angstrom": 1.963, "share_of_its_oxygens_on_Si": 0.05, "share_of_its_oxygens_on_Hf": 0.8}}, "Si_O_Si_bridges": 45, "oxygens_on_one_Si": 6, "O_O_bonds": 0}, "structure_from_the_learned_potentials": {"cell_angstrom": [10.5, 10.5, 29.0], "elements": "O O Si O O O O Si Si O O Si O O O Si O O Si Si Si O O Si O O O Si O O Si Si O O O O O Si Si O O O Si Si O O Si O O Si O O O O O O O O O Si O Si Si O O O O Si Si O O Si Hf O O O Hf Hf O O O Hf O Hf O Hf Hf O O Hf Hf O O O O Hf O O O O Hf Hf O Hf Hf O O O O O O O O O Hf Hf Hf Hf O O O O O Hf O O Hf O O O O Hf O O O Hf Hf O O O Hf O O O O O O O O Dy O O O Nb O O Nb O O Dy O Nb O Dy Dy Nb O O", "tags": "100010111010110001101101111100110011101101010001000101011110010100001000112212121111212222222122211212122112112211121222122111111112122211221221111111111111111111111111", "positions_angstrom": [[9.477, 2.824, 10.344], [0.514, 7.755, 7.847], [7.578, 5.099, 5.885], [5.448, 2.96, 7.239], [10.116, 0.528, 11.049], [6.96, 9.418, 5.668], [0.358, 6.808, 14.633], [8.045, 2.53, 11.137], [2.545, 0.624, 9.242], [1.35, 4.02, 5.301], [8.529, 6.933, 11.604], [0.034, 3.964, 6.285], [1.226, 1.576, 9.256], [4.165, 0.634, 13.131], [3.249, 5.728, 5.531], [6.077, 6.374, 8.139], [7.47, 6.648, 5.311], [9.839, 6.29, 9.548], [10.187, 1.472, 9.77], [3.808, 7.034, 6.295], [5.421, 3.732, 10.814], [6.974, 3.573, 10.492], [5.039, 7.69, 5.466], [7.547, 8.257, 11.471], [10.46, 8.518, 10.982], [7.391, 9.022, 10.015], [7.594, 1.115, 10.452], [5.191, 6.515, 11.173], [6.71, 7.757, 7.572], [0.316, 5.029, 7.477], [6.765, 0.003, 9.644], [4.362, 0.759, 11.535], [4.504, 6.445, 7.669], [2.979, 3.756, 7.372], [4.748, 2.414, 11.544], [2.919, 0.459, 10.825], [0.847, 6.251, 11.713], [4.164, 3.02, 8.196], [10.052, 6.948, 11.005], [8.395, 9.353, 12.383], [4.05, 3.232, 5.048], [1.908, 5.942, 9.352], [5.555, 2.891, 5.633], [9.948, 9.722, 11.933], [9.461, 0.794, 8.479], [3.743, 1.508, 8.605], [9.966, 0.881, 6.95], [5.369, 10.49, 10.528], [0.534, 10.145, 6.637], [2.902, 4.169, 5.781], [2.411, 9.718, 8.376], [5.989, 6.341, 9.748], [6.595, 4.036, 5.121], [2.564, 4.342, 11.578], [0.008, 2.388, 6.673], [6.063, 7.691, 11.917], [5.297, 5.0, 11.844], [6.83, 4.935, 16.366], [3.586, 6.775, 11.131], [0.559, 6.25, 8.488], [9.084, 4.483, 5.719], [0.797, 0.546, 14.334], [1.488, 8.949, 7.291], [4.56, 3.926, 9.47], [8.576, 0.774, 6.139], [6.12, 1.372, 5.458], [6.996, 5.216, 7.42], [7.029, 0.372, 6.394], [2.248, 5.784, 10.954], [2.605, 8.134, 6.405], [6.599, 0.377, 8.018], [6.583, 7.89, 5.948], [4.189, 3.79, 16.424], [2.855, 9.068, 20.244], [6.481, 5.401, 23.944], [1.562, 0.153, 22.138], [4.244, 3.562, 19.824], [2.673, 8.9, 22.42], [0.318, 2.479, 16.895], [9.339, 3.651, 21.939], [5.111, 2.983, 14.835], [1.774, 5.66, 18.67], [8.279, 0.248, 18.611], [9.473, 3.509, 19.903], [4.039, 1.903, 23.908], [1.906, 8.939, 18.346], [0.087, 0.15, 23.525], [4.092, 0.154, 21.944], [9.288, 1.903, 23.899], [2.676, 1.903, 22.428], [7.923, 5.4, 22.416], [9.286, 5.406, 23.895], [6.483, 8.896, 23.944], [2.969, 1.883, 20.133], [1.23, 1.901, 23.952], [5.338, 0.147, 23.529], [4.09, 3.65, 21.944], [0.484, 10.436, 17.825], [0.41, 2.31, 19.527], [6.808, 3.648, 22.137], [4.53, 7.093, 19.876], [5.336, 7.148, 23.522], [8.569, 6.391, 17.903], [5.337, 3.649, 23.53], [7.925, 1.9, 22.422], [8.458, 9.015, 16.746], [3.051, 5.393, 20.329], [1.559, 3.651, 22.138], [8.118, 3.658, 18.32], [5.466, 8.869, 19.924], [9.337, 7.15, 21.933], [6.809, 0.149, 22.134], [8.115, 5.376, 20.268], [6.038, 7.229, 17.853], [6.981, 1.857, 18.648], [0.084, 3.651, 23.527], [6.972, 9.056, 18.452], [2.673, 5.402, 22.422], [1.229, 5.403, 23.946], [9.341, 0.154, 21.937], [0.576, 7.561, 18.965], [4.087, 7.148, 21.938], [6.482, 1.897, 23.948], [4.325, 0.174, 19.815], [8.054, 2.122, 20.339], [2.803, 3.824, 18.311], [1.756, 1.807, 18.179], [5.471, 1.928, 20.081], [3.028, 2.176, 16.404], [0.192, 5.191, 19.76], [5.775, 0.206, 18.246], [0.084, 7.15, 23.519], [8.107, 8.468, 20.005], [1.556, 7.151, 22.127], [4.039, 8.899, 23.894], [7.923, 8.9, 22.414], [0.6, 3.685, 15.44], [5.533, 5.324, 19.573], [6.807, 7.15, 22.127], [1.231, 8.898, 23.944], [9.377, 6.924, 19.82], [9.288, 8.901, 23.89], [4.037, 5.403, 23.9], [7.813, 1.596, 16.512], [0.453, 10.003, 13.146], [5.458, 3.344, 17.964], [3.669, 7.262, 14.483], [7.968, 2.583, 12.746], [5.006, 9.102, 16.096], [8.81, 6.547, 15.652], [2.016, 10.425, 15.138], [6.777, 7.114, 14.936], [9.882, 0.563, 15.151], [7.002, 5.245, 18.177], [3.146, 7.206, 18.509], [2.425, 4.52, 14.753], [5.161, 7.31, 15.774], [1.916, 8.017, 16.522], [1.08, 5.339, 16.76], [3.987, 0.421, 15.379], [9.272, 4.388, 15.078], [2.037, 6.614, 15.339], [3.071, 0.136, 18.158], [3.158, 3.143, 13.183], [7.466, 3.055, 14.84], [9.242, 0.208, 16.92], [1.152, 2.163, 13.991], [4.023, 5.801, 16.482]]}, "structure_after_r2SCAN": {"cell_angstrom": [10.5, 10.5, 29.0], "elements": "O O Si O O O O Si Si O O Si O O O Si O O Si Si Si O O Si O O O Si O O Si Si O O O O O Si Si O O O Si Si O O Si O O Si O O O O O O O O O Si O Si Si O O O O Si Si O O Si Hf O O O Hf Hf O O O Hf O Hf O Hf Hf O O Hf Hf O O O O Hf O O O O Hf Hf O Hf Hf O O O O O O O O O Hf Hf Hf Hf O O O O O Hf O O Hf O O O O Hf O O O Hf Hf O O O Hf O O O O O O O O Dy O O O Nb O O Nb O O Dy O Nb O Dy Dy Nb O O", "tags": "100010111010110001101101111100110011101101010001000101011110010100001000112212121111212222222122211212122112112211121222122111111112122211221221111111111111111111111111", "positions_angstrom": [[9.503, 2.818, 10.277], [0.514, 7.755, 7.847], [7.578, 5.099, 5.885], [5.448, 2.96, 7.239], [10.088, 0.494, 11.023], [6.96, 9.418, 5.668], [0.496, 6.743, 14.182], [8.044, 2.542, 10.998], [2.564, 0.612, 9.245], [1.35, 4.02, 5.301], [8.569, 6.882, 11.616], [0.034, 3.964, 6.285], [1.245, 1.556, 9.276], [4.207, 0.567, 13.106], [3.249, 5.728, 5.531], [6.077, 6.374, 8.139], [7.47, 6.648, 5.311], [9.836, 6.261, 9.534], [10.205, 1.45, 9.76], [3.808, 7.034, 6.295], [5.449, 3.698, 10.756], [6.978, 3.559, 10.314], [5.039, 7.69, 5.466], [7.586, 8.209, 11.457], [10.494, 8.462, 10.953], [7.47, 8.986, 10.002], [7.59, 1.094, 10.411], [5.227, 6.476, 11.157], [6.71, 7.757, 7.572], [0.316, 5.029, 7.477], [6.798, -0.054, 9.621], [4.429, 0.678, 11.509], [4.504, 6.445, 7.669], [2.979, 3.756, 7.372], [4.828, 2.329, 11.446], [2.96, 0.435, 10.821], [0.89, 6.16, 11.63], [4.164, 3.02, 8.196], [10.082, 6.892, 10.994], [8.438, 9.294, 12.38], [4.05, 3.232, 5.048], [1.944, 5.964, 9.285], [5.555, 2.891, 5.633], [9.977, 9.671, 11.891], [9.461, 0.794, 8.479], [3.743, 1.508, 8.605], [9.966, 0.881, 6.95], [5.402, 10.378, 10.498], [0.534, 10.145, 6.637], [2.902, 4.169, 5.781], [2.411, 9.718, 8.376], [6.022, 6.336, 9.736], [6.595, 4.036, 5.121], [2.604, 4.25, 11.414], [0.008, 2.388, 6.673], [6.093, 7.665, 11.886], [5.374, 4.956, 11.801], [6.138, 5.09, 16.012], [3.62, 6.708, 11.107], [0.559, 6.25, 8.488], [9.084, 4.483, 5.719], [0.686, 0.681, 14.13], [1.488, 8.949, 7.291], [4.542, 3.946, 9.452], [8.576, 0.774, 6.139], [6.12, 1.372, 5.458], [6.996, 5.216, 7.42], [7.029, 0.372, 6.394], [2.296, 5.72, 10.867], [2.605, 8.134, 6.405], [6.599, 0.377, 8.018], [6.583, 7.89, 5.948], [4.12, 3.92, 15.969], [2.436, 9.171, 19.771], [6.181, 5.359, 23.429], [1.262, 0.111, 21.623], [3.958, 3.506, 19.354], [2.373, 8.858, 21.905], [0.369, 2.654, 16.252], [9.039, 3.609, 21.424], [5.057, 3.268, 14.349], [1.494, 5.618, 18.226], [7.888, 0.134, 18.116], [9.231, 3.497, 19.37], [3.739, 1.861, 23.393], [1.572, 8.939, 17.935], [-0.214, 0.108, 23.01], [3.792, 0.112, 21.429], [8.987, 1.86, 23.384], [2.376, 1.861, 21.914], [7.623, 5.358, 21.901], [8.986, 5.364, 23.38], [6.182, 8.854, 23.429], [2.668, 1.843, 19.584], [0.93, 1.859, 23.437], [5.037, 0.105, 23.014], [3.789, 3.608, 21.43], [0.18, 10.486, 17.399], [0.178, 2.384, 18.85], [6.508, 3.606, 21.622], [4.311, 7.012, 19.391], [5.036, 7.106, 23.007], [8.26, 6.291, 17.418], [5.037, 3.607, 23.015], [7.625, 1.858, 21.906], [8.331, 8.933, 16.254], [2.788, 5.312, 19.841], [1.259, 3.609, 21.623], [7.89, 3.628, 17.76], [5.101, 8.888, 19.342], [9.036, 7.108, 21.418], [6.509, 0.107, 21.619], [7.805, 5.324, 19.74], [5.772, 7.021, 17.683], [6.718, 1.823, 18.164], [-0.216, 3.609, 23.012], [6.548, 9.057, 17.827], [2.373, 5.36, 21.907], [0.928, 5.361, 23.431], [9.04, 0.112, 21.422], [0.183, 7.54, 18.29], [3.787, 7.106, 21.423], [6.182, 1.855, 23.433], [4.013, 0.164, 19.32], [7.817, 2.093, 19.81], [2.58, 3.832, 17.792], [1.601, 1.816, 17.563], [5.191, 1.855, 19.618], [3.29, 2.119, 16.095], [-0.1, 5.21, 19.314], [5.39, 0.29, 17.628], [-0.216, 7.108, 23.004], [7.731, 8.39, 19.439], [1.256, 7.109, 21.612], [3.739, 8.856, 23.379], [7.623, 8.857, 21.899], [0.46, 3.927, 14.876], [5.292, 5.208, 19.338], [6.507, 7.108, 21.612], [0.931, 8.855, 23.429], [9.036, 6.934, 19.258], [8.988, 8.859, 23.374], [3.737, 5.361, 23.384], [7.557, 1.583, 16.094], [0.523, 9.953, 13.074], [5.313, 3.424, 17.637], [3.901, 7.222, 14.169], [7.954, 2.649, 12.59], [5.348, 8.834, 15.995], [8.98, 6.726, 15.336], [1.832, 10.713, 15.122], [6.924, 6.988, 14.587], [9.683, 0.7, 14.79], [6.676, 5.15, 17.9], [2.784, 7.217, 18.206], [2.45, 4.485, 14.493], [5.322, 7.021, 15.464], [1.972, 8.171, 16.035], [0.864, 5.492, 16.301], [3.912, 0.146, 15.416], [9.066, 4.58, 14.746], [2.153, 6.682, 14.985], [2.83, 0.045, 17.619], [3.136, 2.96, 12.995], [7.324, 3.199, 14.542], [8.973, 0.157, 16.477], [1.022, 2.228, 13.588], [3.716, 5.901, 16.242]]}, "notes_on_the_results": {"known_limit": "Where our DFT code holds a lanthanide's 4f shell in the core, it uses pslibrary's PAW files with an added f projector. That projector was set by agreement with VASP, so a repeat in VASP isn't wholly independent. "}, "run_times": ["melt and quench of 2 cells with the learned potential PET-MAD, 64 runs (168 atoms): 1,987 to 5,715 s each on 4 vCPUs (AMD EPYC, Intel Xeon).", "r²SCAN relaxation in our DFT code, 127 runs (168 atoms): 121 to 622 s each on 16 vCPUs (AMD EPYC, Intel Xeon).", "HSE06 single point in our DFT code, 4 runs (168 atoms): 424 to 1,151 s each on 16 vCPUs (AMD EPYC, Intel Xeon)."]}